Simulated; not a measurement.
{"formula": "GeSi", "space_group": "F-43m", "property": "a dopant's or impurity's charge states, levels and formation energy", "of": {"defect": "Mn on Si's site"}, "series": ["Guests on Si's site in GeSi (F-43m)", "Mn on Si's site in different crystals"], "results": {"r²SCAN": {"method": {"name": "r²SCAN supercell at one k-point, searched from several starting structures in PBEsol, corrected for its size, and set against HSE06's band edges, with the energies of the states that are stable or nearly so from a larger supercell of 128 atoms at four k-points", "program": "VASP 6.6.1 for the supercells and the alignment of the band edges, and our DFT code for the host's permittivities, gap in HSE06 and competing phases, with our own scripts for the search, the relaxations and the size correction", "known_error": "As it's run here, against 45 measured levels of 3d metals on a site (19 in Si or Ge), this method was 0.21 eV off on average, or 17% of the gap (101% at worst), and mostly too high, where guessing mid-gap is 24% off. Any that it didn't find in the gap (8) count as at its edge. That missed our pass mark, since it often mistook the change from one guest to another. As it's run here, 30 levels of 3d metals were 0.19 eV from measured ones on average, or 22% of their mean depth, and mostly too high. Any that it didn't find in the gap (1) count as at its edge. The tests of the method as it's run here weren't blind: the calculation, and our rules for which values count, were refined after results on those cases had been seen, though nothing was fitted to them. With earlier builds and no larger supercell, a blind test passed our mark on 28 levels of Ti to Cu, nearly all in tetrahedral semiconductors, whose depths were 0.18 eV from measured ones on average (21% of the mean depth), though both in gaps of over 3.5 eV were 0.8 eV too high. Formation energies were checked only for 8 interstitial 3d metals in Si, and were 0.43 eV (16%) from measured ones on average, and mostly too low.", "formation_energies": "They are VASP's, all raised by 0.01 eV, which is our DFT code's difference from it on single points at a charge of 0, each with its own elements. That is because VASP's PAW files here are lighter."}, "values": {"host_band_gap_in_HSE06_eV": 1.09, "stable_charges": [0, -1, -2], "further_charges_may_be_stable": true, "transition_levels": [{"charges": "0/-1", "above_valence_band_eV": 0.57, "below_conduction_band_eV": 0.52}, {"charges": "-1/-2", "above_valence_band_eV": 1.0, "below_conduction_band_eV": 0.1}], "formation_energy_with_fermi_level_at_valence_band_top_eV": {"0": 2.25, "-1": 2.82, "-2": 3.82}, "formation_energy_with_fermi_level_in_mid_gap_eV": 2.25, "growth_for_these_energies": {"favours_the_defect": "most", "chemical_potentials_from_elements_at_0_K_eV": {"Mn": -0.83, "Si": 0.0}, "in_equilibrium_with": ["the phases into which the crystal would decompose, in its place", "elemental Si", "solid Mn₄Si₇ from our own calculations"]}, "unpaired_electrons": {"0": 3, "-1": 4, "-2": 5}, "capture_of_a_carrier": {"check_of_the_relaxation_energy": {"method": "r²SCAN in VASP, on its own structures, corrected for each cell's size", "in_the_first_supercell_at_one_k_point_eV": 0.1, "in_128_atoms_with_four_k_points_eV": 0.06, "note": "With those four the defect's level is a partly filled band, which can hide a real Jahn–Teller distortion, so that cell's value may itself be too low."}, "charge_before": -1, "captures": "hole", "zero_phonon_line_eV": 0.57, "relaxation_energy_eV": 0.1, "mean_phonon_energy_meV": 31, "huang_rhys_factor": 3.2, "classical_barrier_to_nonradiative_capture_eV": 0.58, "emission_peak_if_radiative_eV": 0.48, "emission_width_at_300_K_eV": 0.18}}, "bader_charges": {"method": "Bader's partition of r²SCAN's density in our DFT code, on VASP's structures and spins, in units of e. They are usually much smaller than formal charges.", "by_the_cell's_charge": {"0": {"guest": 0.62, "atom_that_it_replaces": 0.35, "nearest_neighbours": [{"element": "Ge", "count": 4, "mean_charge": -0.43, "in_the_perfect_crystal": -0.35}]}, "−1": {"guest": 0.64, "atom_that_it_replaces": 0.35, "nearest_neighbours": [{"element": "Ge", "count": 4, "mean_charge": -0.45, "in_the_perfect_crystal": -0.35}]}, "−2": {"guest": 0.66, "atom_that_it_replaces": 0.35, "nearest_neighbours": [{"element": "Ge", "count": 4, "mean_charge": -0.46, "in_the_perfect_crystal": -0.35}]}}}, "second_code": {"method": "Our DFT code repeated the stable states in r²SCAN as single points on VASP's structures and spins, with its own PAW files and its own energies of the elements. It then searched each for a lower electronic state, with the spin free and the atoms held. The structures, the band edges, any change in a larger supercell and any hydrogen-like estimate are taken from the first calculation, so those aren't checked.", "levels_above_valence_band": {"(0/−1)": {"VASP_eV": 0.57, "dft_eV": 0.57, "difference_as_percent_of_the_gap": -0.4}, "(−1/−2)": {"VASP_eV": 1.0, "dft_eV": 0.99, "difference_as_percent_of_the_gap": -0.4}}, "formation_energy_from_the_elements_in_mid_gap": {"VASP_eV": 1.41, "dft_eV": 1.42, "difference_as_percent": 0.4}, "search_by_charge": {"0": "It found no state more than 0.05 eV lower.", "−1": "It found no state more than 0.05 eV lower.", "−2": "It found no state more than 0.05 eV lower."}}}, "HSE06": {"method": {"name": "HSE06 supercell at one k-point, with the atoms relaxed from where r²SCAN left them after a search in PBEsol, and corrected for its size, with r²SCAN's changes of energy in a larger supercell of 128 atoms at four k-points", "program": "Our DFT code, after the semilocal runs in VASP 6.6.1, with our own scripts for the search, the relaxations and the size correction", "known_error": "As it's run here, against 45 measured levels of 3d metals on a site (19 in Si or Ge), this method was 0.18 eV off on average, or 16% of the gap (101% at worst), where guessing mid-gap is 24% off. Any that it didn't find in the gap (7) count as at its edge. That missed our pass mark, since it often mistook the change from one guest to another. As it's run here, 30 levels of 3d metals were 0.18 eV from measured ones on average, or 21% of their mean depth. Any that it didn't find in the gap (5) count as at its edge. The tests of the method as it's run here weren't blind: the calculation, and our rules for which values count, were refined after results on those cases had been seen, though nothing was fitted to them."}, "values": {"host_band_gap_eV": 1.09, "stable_charges": [0, -1, -2], "transition_levels": [{"charges": "0/-1", "above_valence_band_eV": 0.46, "below_conduction_band_eV": 0.63}, {"charges": "-1/-2", "above_valence_band_eV": 0.83, "below_conduction_band_eV": 0.26}], "capture_of_a_carrier": {"check_of_the_relaxation_energy": {"method": "r²SCAN in VASP, on its own structures, corrected for each cell's size", "in_the_first_supercell_at_one_k_point_eV": 0.14, "in_128_atoms_with_four_k_points_eV": 0.06, "note": "With those four the defect's level is a partly filled band, which can hide a real Jahn–Teller distortion, so that cell's value may itself be too low."}, "doubt": "In r²SCAN a larger supercell with four k-points makes the relaxation energy 57% lower. With those four the defect's level is a partly filled band, which can hide a real Jahn–Teller distortion, so that cell's value may itself be too low. Neither cell's value is known to be right. This capture's own is the first cell's, so it and the distance, Huang–Rhys factor, barrier and emission that go with it can't be trusted. The zero-phonon line doesn't depend on it.", "charge_before": 0, "captures": "electron", "zero_phonon_line_eV": 0.63, "relaxation_energy_eV": 0.14, "mean_phonon_energy_meV": 33, "huang_rhys_factor": null, "classical_barrier_to_nonradiative_capture_eV": null, "emission_peak_if_radiative_eV": null, "emission_width_at_300_K_eV": null}}}, "DD-RSH-CAM": {"method": {"name": "DD-RSH-CAM supercell at one k-point, with the atoms relaxed from where r²SCAN left them after a search in PBEsol, and also from where the other hybrid did, and corrected for its size, with r²SCAN's changes of energy in a larger supercell of 128 atoms at four k-points", "program": "Our DFT code, after the semilocal runs in VASP 6.6.1, with our own scripts for the search, the relaxations and the size correction", "known_error": "As it's run here, against 42 measured levels of 3d metals on a site (19 in Si or Ge), this method was 0.23 eV off on average, or 19% of the gap (89% at worst), where guessing mid-gap is 24% off. Any that it didn't find in the gap (7) count as at its edge. That missed our pass mark, since it often mistook the change from one guest to another. It gave no value for 3 more. As it's run here, 27 levels of 3d metals were 0.44 eV from measured ones on average, or 51% of their mean depth. We count that as a miss. Any that it didn't find in the gap (7) count as at its edge. It gave no value for 3 more, which may be the harder ones. The tests of the method as it's run here weren't blind: the calculation, and our rules for which values count, were refined after results on those cases had been seen, though nothing was fitted to them."}, "values": {"host_band_gap_eV": 1.01, "stable_charges": null, "transition_levels": [{"charges": "+1/0", "above_valence_band_eV": null, "below_conduction_band_eV": null}, {"charges": "0/-1", "above_valence_band_eV": 0.45, "below_conduction_band_eV": 0.56}, {"charges": "-1/-2", "above_valence_band_eV": 0.81, "below_conduction_band_eV": 0.2}], "capture_of_a_carrier": {"check_of_the_relaxation_energy": {"method": "r²SCAN in VASP, on its own structures, corrected for each cell's size", "in_the_first_supercell_at_one_k_point_eV": 0.14, "in_128_atoms_with_four_k_points_eV": 0.06, "note": "With those four the defect's level is a partly filled band, which can hide a real Jahn–Teller distortion, so that cell's value may itself be too low."}, "doubt": "In r²SCAN a larger supercell with four k-points makes the relaxation energy 57% lower. With those four the defect's level is a partly filled band, which can hide a real Jahn–Teller distortion, so that cell's value may itself be too low. Neither cell's value is known to be right. This capture's own is the first cell's, so it and the distance, Huang–Rhys factor, barrier and emission that go with it can't be trusted. The zero-phonon line doesn't depend on it.", "charge_before": 0, "captures": "electron", "zero_phonon_line_eV": 0.56, "relaxation_energy_eV": 0.11, "mean_phonon_energy_meV": 32, "huang_rhys_factor": null, "classical_barrier_to_nonradiative_capture_eV": null, "emission_peak_if_radiative_eV": null, "emission_width_at_300_K_eV": null}}}}, "formation_energy_from_the_elements_in_mid_gap": {"about": "The guest comes from its element at 0 K, and any atom that it replaces returns to its own, so no compound limits their chemical potentials. The Fermi level is in the middle of HSE06's gap, and each method has its own lowest charge there. The elements have r²SCAN's structures and magnetic orders in each method, but for weak moments and moves worth under 0.05 eV, and any change that r²SCAN found in a larger supercell is added in each. Unless it's noted otherwise, the r²SCAN and rev-vdW-DF2 values are VASP's, shifted by our DFT code's difference from it on single points in r²SCAN. The HSE06 value comes from the same code and supercells as its levels, with no dispersion forces. The rev-vdW-DF2 value comes from single points in VASP on r²SCAN's structures and spins, at each charge within 0.5 eV of the lowest in r²SCAN. HSE06's and rev-vdW-DF2's formation energies haven't been checked against measurements. The charge in mid-gap is 0 in r²SCAN, −1 in HSE06, 0 in rev-vdW-DF2. HSE06's value rests on elemental Mn, and a hybrid is poorly suited to a magnetic metal.", "r²SCAN": {"program": "VASP, shifted towards our DFT code", "charge": 0, "energy_eV": 1.42}, "HSE06": {"program": "our DFT code", "charge": -1, "energy_eV": 1.27, "by_charge_with_fermi_level_at_valence_band_top_eV": {"0": 1.36, "−1": 1.82, "−2": 2.65}}, "rev-vdW-DF2": {"program": "VASP, shifted towards our DFT code", "charge": 0, "energy_eV": 1.72}, "agreement": {"on_the_sign": "they agree", "spread_eV": 0.45, "spread_as_percent_of_the_mean_size": 31}}, "explaining_quantities": {"about": "These are for the first supercell, and the charges that came out stable, except those whose energy is only an estimate. Each functional relaxes from the last one's structure, and stops once it's predicted to gain under 8 meV more (16 in r²SCAN, after its first step), so distances may be a few hundredths of an Å off its own minimum, or still the last one's. One k-point can split bonds that should be equal, by as much as 6% for a soft centre in a narrow gap, and so a splitting of that size doesn't show a real distortion. A guest's move off its site may be false too. Orbitals are Kohn–Sham ones at the supercell's one k-point, which misses the band edges, and count from that functional's own valence-band top with no correction for the cell's charge, so they aren't transition levels. The nearest atoms needn't all be bonded.", "host_band_edges_on_r²SCAN's_structure_with_the_mean_potentials_aligned": {"r²SCAN": {"valence_band_top_eV": 0.0, "conduction_band_bottom_eV": 0.78}, "HSE06": {"valence_band_top_eV": -0.21, "conduction_band_bottom_eV": 0.89}}, "host_static_permittivity_in_r²SCAN_principal_values": [13.0, 13.0, 13.0], "r²SCAN": {"moments_and_shares": "within VASP's atomic spheres", "nearest_atoms_of_the_replaced_atom_Å": {"Ge": [2.4, 2.4, 2.41, 2.4]}, "by_charge": {"0": {"nearest_atoms_Å": {"Ge": [2.44, 2.44, 2.45, 2.45]}, "guest_off_its_site_Å": 0.06, "largest_move_of_a_host_atom_Å": 0.09, "the_cell's_moment_μB": 3, "moment_on_the_guest_μB": 3.65, "highest_filled_orbital": {"eV": -0.2, "percent_on_the_guest": 12}, "lowest_empty_orbital": {"eV": 0.3, "percent_on_the_guest": 26}}, "-1": {"nearest_atoms_Å": {"Ge": [2.42, 2.42, 2.42, 2.42]}, "guest_off_its_site_Å": 0.07, "largest_move_of_a_host_atom_Å": 0.1, "the_cell's_moment_μB": 4, "moment_on_the_guest_μB": 3.81, "highest_filled_orbital": {"eV": 0.17, "percent_on_the_guest": 25}, "lowest_empty_orbital": {"eV": 0.77, "percent_on_the_guest": 24}}, "-2": {"nearest_atoms_Å": {"Ge": [2.42, 2.43]}, "guest_off_its_site_Å": 0.13, "largest_move_of_a_host_atom_Å": 0.08, "the_cell's_moment_μB": 5, "moment_on_the_guest_μB": 3.99, "highest_filled_orbital": {"eV": 0.65, "percent_on_the_guest": 24}, "lowest_empty_orbital": {"eV": 1.26, "percent_on_the_guest": 4}}}}, "HSE06": {"moments_and_shares": "Hirshfeld's and Voronoi's, in our DFT code", "nearest_atoms_of_the_replaced_atom_Å": {"Ge": [2.4, 2.4, 2.41, 2.4]}, "by_charge": {"0": {"nearest_atoms_Å": {"Ge": [2.47, 2.48, 2.5, 2.5]}, "guest_off_its_site_Å": 0.06, "largest_move_of_a_host_atom_Å": 0.13, "the_cell's_moment_μB": 3, "moment_on_the_guest_μB": 4.02, "highest_filled_orbital": {"eV": -0.22, "percent_on_the_guest": 7}, "lowest_empty_orbital": {"eV": 0.57, "percent_on_the_guest": 18}}, "-1": {"nearest_atoms_Å": {"Ge": [2.44, 2.45, 2.46, 2.46]}, "guest_off_its_site_Å": 0.07, "largest_move_of_a_host_atom_Å": 0.12, "the_cell's_moment_μB": 4, "moment_on_the_guest_μB": 4.19, "highest_filled_orbital": {"eV": 0.08, "percent_on_the_guest": 17}, "lowest_empty_orbital": {"eV": 1.0, "percent_on_the_guest": 17}}, "-2": {"nearest_atoms_Å": {"Ge": [2.42, 2.42, 2.44, 2.45]}, "guest_off_its_site_Å": 0.11, "largest_move_of_a_host_atom_Å": 0.08, "the_cell's_moment_μB": 5, "moment_on_the_guest_μB": 4.37, "highest_filled_orbital": {"eV": 0.49, "percent_on_the_guest": 16}, "lowest_empty_orbital": {"eV": 1.6, "percent_on_the_guest": 1}}}}, "DD-RSH-CAM": {"moments_and_shares": "Hirshfeld's and Voronoi's, in our DFT code", "nearest_atoms_of_the_replaced_atom_Å": {"Ge": [2.4, 2.4, 2.41, 2.4]}, "by_charge": {"+1": {"is_settled": false, "nearest_atoms_Å": {"Ge": [2.51, 2.54, 2.6, 2.61]}, "guest_off_its_site_Å": 0.17, "largest_move_of_a_host_atom_Å": 0.3, "the_cell's_moment_μB": 4, "moment_on_the_guest_μB": 4.48, "highest_filled_orbital": {"eV": -0.39, "percent_on_the_guest": 14}, "lowest_empty_orbital": {"eV": 0.37, "percent_on_the_guest": 9}}, "0": {"is_settled": false, "nearest_atoms_Å": {"Ge": [2.5, 2.52, 2.55, 2.55]}, "guest_off_its_site_Å": 0.07, "largest_move_of_a_host_atom_Å": 0.19, "the_cell's_moment_μB": 3, "moment_on_the_guest_μB": 4.34, "highest_filled_orbital": {"eV": -0.11, "percent_on_the_guest": 7}, "lowest_empty_orbital": {"eV": 0.51, "percent_on_the_guest": 16}}, "-1": {"is_settled": false, "nearest_atoms_Å": {"Ge": [2.47, 2.48, 2.5, 2.5]}, "guest_off_its_site_Å": 0.08, "largest_move_of_a_host_atom_Å": 0.16, "the_cell's_moment_μB": 4, "moment_on_the_guest_μB": 4.48, "highest_filled_orbital": {"eV": 0.08, "percent_on_the_guest": 16}, "lowest_empty_orbital": {"eV": 0.94, "percent_on_the_guest": 14}}, "-2": {"is_settled": false, "nearest_atoms_Å": {"Ge": [2.45, 2.45, 2.47, 2.48]}, "guest_off_its_site_Å": 0.12, "largest_move_of_a_host_atom_Å": 0.12, "the_cell's_moment_μB": 5, "moment_on_the_guest_μB": 4.61, "highest_filled_orbital": {"eV": 0.49, "percent_on_the_guest": 13}, "lowest_empty_orbital": {"eV": 1.49, "percent_on_the_guest": 1}}}}}, "structure": {"host": {"relaxed_in": "r²SCAN", "relaxed_by": "our DFT code", "cell": {"a": 5.547}, "sites": [["Ge", "4a", 0, 0, 0], ["Si", "4c", 0.25, 0.25, 0.25]], "starting_structure": "a calculated one from the Materials Project"}, "defect_in_r²SCAN": {"supercell_vectors_Å": [[-8.32, 0.0, 8.32], [0.0, 8.32, 8.32], [-8.32, 8.32, 0.0]], "the_16_nearest_atoms_from_the_guest_by_charge_Å": {"0": [["Ge", 1.41, -1.4, 1.41], ["Ge", -1.41, -1.4, -1.41], ["Ge", 1.44, 1.36, -1.44], ["Ge", -1.44, 1.36, 1.44], ["Si", -2.79, 2.71, 0.0], ["Si", 2.8, 2.7, 0.02], ["Si", 0.01, 2.72, -2.79], ["Si", 0.02, 2.71, 2.8], ["Si", -2.75, -2.81, 0.01], ["Si", 0.0, -2.81, -2.76], ["Si", -2.78, -0.09, 2.8], ["Si", 2.8, -0.09, -2.78], ["Si", 2.77, -2.81, 0.03], ["Si", -2.79, -0.07, -2.79], ["Si", 0.03, -2.81, 2.78], ["Si", 2.8, -0.08, 2.8]], "-1": [["Ge", -1.36, -1.46, -1.36], ["Ge", 1.37, -1.45, 1.37], ["Ge", -1.38, 1.4, 1.41], ["Ge", 1.41, 1.4, -1.39], ["Si", -2.74, -0.07, 2.76], ["Si", -2.78, 2.73, 0.01], ["Si", -2.75, -0.12, -2.75], ["Si", 2.76, -0.07, -2.74], ["Si", 0.01, 2.73, -2.78], ["Si", 2.8, 2.73, 0.01], ["Si", 0.01, 2.73, 2.8], ["Si", 2.77, -0.12, 2.77], ["Si", -2.75, -2.85, -0.02], ["Si", -0.02, -2.85, -2.76], ["Si", 2.77, -2.84, 0.03], ["Si", 0.04, -2.85, 2.77]], "-2": [["Ge", -1.41, 1.28, 1.45], ["Ge", 1.46, 1.28, -1.41], ["Ge", -1.33, -1.52, -1.33], ["Ge", 1.36, -1.49, 1.35], ["Si", 0.07, 2.65, -2.76], ["Si", -2.76, 2.65, 0.06], ["Si", -0.02, 2.65, 2.8], ["Si", 2.81, 2.65, -0.02], ["Si", -2.73, -0.18, -2.73], ["Si", 2.77, -0.18, 2.77], ["Si", -2.77, -0.1, 2.81], ["Si", 2.81, -0.1, -2.77], ["Si", 0.0, -2.89, -2.74], ["Si", -2.74, -2.89, 0.0], ["Si", 0.04, -2.88, 2.77], ["Si", 2.77, -2.88, 0.04]]}}}, "notes": {"on all the methods": ["Charges from +3 to −3 were calculated, in a supercell of 54 atoms whose images lie 11.8 Å apart. There, at one mean-value k-point, away from Γ, VASP relaxed 56 defect structures with PBEsol, and then, with r²SCAN, the best at each charge that the defect held. A relaxation stops, often at its first step in the second functional, once it is predicted to gain under 4 meV more in the first or 8 meV in the second (16 after its first step), and that gain is counted. One that runs out of steps may have up to 50 meV left. The size correction (after Kumagai and Oba) uses a static permittivity of 13.0. Of the structures in PBEsol, 16 began from random distortions, at charges of +1, 0, −1 and −2. Where PBEsol left other forms near the best there, the lowest few were relaxed in r²SCAN too. That stage found no clearly lower state that is counted.", "Only the nearest neighbours are listed, so longer bonds may be left out.", "Every value leaves out spin–orbit coupling, which in r²SCAN narrows the host's gap by 0.06 eV (7%).", "The host was relaxed with its symmetry kept. On a coarser k-mesh that both codes took, VASP's gap with the supercell's PAW files differs from our DFT code's in HSE06 by +0.009 eV (+0.9%), and in DD-RSH-CAM by +0.058 eV (+5.8%). The conduction-band bottom is set by our DFT code's gap, so depths below it from VASP's cells would change by as much against VASP's own.", "DD-RSH-CAM's share of exact exchange comes from the electronic permittivity in r²SCAN, and wasn't made self-consistent. Fitted to the screening in the random-phase approximation on r²SCAN's bands, its inverse range is 1.22 Å⁻¹.", "The search can still miss a lower structure. In 91 settled defects of a random sample, twelve further random starting structures at each charge that they held lowered the least energy at some Fermi level by over 0.1 eV in 11, in r²SCAN's first supercell. The median of those falls was 0.4 eV (17% of the gap), and the largest 1.9 eV. Counting unstable charges too, 27 of 424 states fell by over 0.1 eV. This record's values include no such further random structures.", "To scale any error here, 0.1 eV is 9.1% of this crystal's gap in HSE06. The tests and other runs of ours that the methods' notes cite mostly used earlier builds of the programs."], "on r²SCAN": ["Aligned by the mean electrostatic potential, HSE06's valence-band top lies 0.21 eV below r²SCAN's, and its conduction-band bottom 0.11 eV above r²SCAN's, whose gap is 0.78 eV with the supercell's settings. Unless it is said below, a deep level stays put while those edges move, so its depth changes by that edge's shift.", "With r²SCAN, VASP also relaxed the states that are stable or nearly so in a larger supercell, of 128 atoms whose images lie 15.7 Å apart, and corrected them likewise. That changed their energies by +0.13 eV at 0, +0.16 eV at −1 and −0.07 eV at −2. In that cell they and the perfect crystal were last relaxed with four k-points in place of one, which by itself changed their energies by up to 0.07 eV. One more state was run in that cell, but at a charge of +1, a carrier that was held in the first cell didn't stay localised there by our test, which can be too strict, so its energy is less sure. The results include those changes, while the structures and the relaxation that follows a capture are the first cell's. Any other charge takes the change of the nearest one that was repeated. Counting from the valence-band top, the first cell alone gave (0/−1) at 0.54 eV. A still larger cell might move (−1/−2) and the formation energy by up to as much again, either way.", "No positive state was found to be stable in the gap (though the crossing (+1/0) lies only 0.15 eV inside the valence band).", "At a charge of 0, with three unpaired electrons and 84% of the atoms' spin on one Mn, it has 4 Ge at 2.44 Å, where Si had 4 Ge at 2.40 Å. At a charge of −1, with four unpaired electrons and 89% of the atoms' spin on one Mn, it has 4 Ge at 2.42 Å, where Si had 4 Ge at 2.40 Å.", "These energies put the crystal 14 meV per atom above its competing phases of other formulas, which is within the functional's error, so it is taken as level with them, which narrows the chemical potentials' range or fixes them.", "At a charge of −1 the defect can capture a hole from the valence-band top, which frees 0.57 eV. The atoms then move, by 1.9 amu^½ Å in mass-weighted distance, and give 0.10 eV to phonons, so the emission peaks at 0.48 eV. By the forces that set off that motion, the phonons' mean energy is 31 meV, and so the Huang–Rhys factor is 3.2. That makes the band 0.13 eV wide at half its height in the cold, and 0.18 eV at 300 K. The two states' parabolas cross 0.58 eV up, which is the classical barrier to capture without light. Any error in HSE06's gap passes into these energies. Stiff modes rule the phonons' mean energy, so the Huang–Rhys factor is a lower bound. This isn't the light of a transition within Mn's own d or f shells, which wasn't calculated. In our tests of an earlier version of this method in GaN, emission peaks were 0.15 to 0.9 eV too low, or 4 to 26% of its gap.", "Where Mn has a partly filled d or f shell, its levels are less sure, since r²SCAN misplaces such a shell. At a charge of +1 a state with four unpaired electrons lay lowest in PBEsol, but had some of its charge in a band. So the one that was kept, with two unpaired electrons, may be an excited state, and that charge more stable than it seems. That near the conduction-band bottom, and at so high a charge, (−1/−2) may not lie in the gap at all, given the error of the correction for the cell's size.", "With the Fermi level at the valence-band top, the formation energy is 7.14 eV at a charge of −3. By these runs that charge is never stable, and in a larger cell the defect may not keep it.", "No formation energy is given at a charge of +3, where the spin that lay lowest in PBEsol had some of its charge in a band, so that the one that was kept may be an excited state.", "The level (−1/−2) lies inside r²SCAN's own conduction band, and would leave the gap if it moved with that edge to HSE06's.", "The chemical potentials rest on energies at 0 K in r²SCAN, by our DFT code, of the elements, the host and any competing phases, each relaxed within its symmetry and searched for lower magnetic states in small cells. Those phases were picked from lists of known and predicted crystals by earlier calculations and learned potentials' estimates, so one may have been missed. Unmeasured cells that seem to be only the host with a little of the guest weren't counted."], "on HSE06": ["Our DFT code then relaxed the perfect cell and eight of the defect's structures in HSE06, on the same lattice. The perfect cell's atoms hardly moved. The valence-band top is the perfect cell's highest level, moved by HSE06's step from its k-point to the true top, and the gap of 1.1 eV is HSE06's by our DFT code.", "At each structure's end our DFT code searched for a lower electronic state, with the net spin free. The atoms were held in that search, so it can miss a state that is lower only once they have moved. At a charge of −3 it found a state 1.37 eV lower, with a net moment of 4.0 μB, which isn't counted, since a carrier is in a band or a wide orbital there, which gains too much by exchange with itself in so small a cell.", "With r²SCAN, VASP also relaxed the states that are stable or nearly so in a larger supercell, of 128 atoms whose images lie 15.7 Å apart, and corrected them likewise. That changed their energies by +0.13 eV at 0, +0.16 eV at −1 and −0.07 eV at −2. In that cell they and the perfect crystal were last relaxed with four k-points in place of one, which by itself changed their energies by up to 0.07 eV. One more state was run in that cell, but at a charge of +1, a carrier that was held in the first cell didn't stay localised there by our test, which can be too strict, so its energy is less sure. HSE06 wasn't run in that cell, and its energies at those charges are given the same changes. A still larger cell might move a level by up to as much again, either way. Any other charge takes the change of the nearest one that was repeated.", "As the Fermi level rises through the gap, the defect's charge goes from 0 to −1, then −2. (0/−1) lies 0.46 eV above the valence-band top and 0.63 eV below the conduction-band bottom. (−1/−2) lies 0.83 eV above the valence-band top and 0.26 eV below the conduction-band bottom. No positive state was found to be stable in the gap (though the crossing (+1/0) lies only 0.27 eV inside the valence band).", "Counting from the valence-band top, the study from r²SCAN's energies, in the same gap, has (0/−1) at 0.57 eV; (−1/−2) at 1.00 eV.", "At a charge of 0, with three unpaired electrons and 79% of the atoms' spin on one Mn, it has 4 Ge at 2.47 to 2.50 Å, where Si had 4 Ge at 2.40 Å. At a charge of −1, with four unpaired electrons and 88% of the atoms' spin on one Mn, it has 4 Ge at 2.45 Å, where Si had 4 Ge at 2.40 Å. At a charge of −2, with five unpaired electrons and 87% of the atoms' spin on one Mn, it has 4 Ge at 2.42 to 2.45 Å, where Si had 4 Ge at 2.40 Å.", "In HSE06 some of the charge is in a band at a charge of +3, so that state is left out.", "The defect's own relaxation in HSE06 gained 0.08 eV at +1, 0.04 eV at 0, 0.03 eV at −1, 0.02 eV at −2 and 0.05 eV at −3.", "At a charge of 0 the defect can capture an electron from the conduction-band bottom, which frees 0.63 eV. The atoms then move, by 1.9 amu^½ Å in mass-weighted distance, and give 0.14 eV to phonons. By the forces that set off that motion, the phonons' mean energy is 33 meV. Any error in HSE06's gap passes into these energies. This isn't the light of a transition within Mn's own d or f shells, which wasn't calculated. This hybrid's light, as it's calculated here, wasn't checked against measurement. In r²SCAN a larger supercell with four k-points makes the relaxation energy 57% lower. With those four the defect's level is a partly filled band, which can hide a real Jahn–Teller distortion, so that cell's value may itself be too low. Neither cell's value is known to be right. This capture's own is the first cell's, so it and the distance, Huang–Rhys factor, barrier and emission that go with it can't be trusted. The zero-phonon line doesn't depend on it.", "Where Mn has a partly filled d or f shell, its levels are less sure, since its starting structures and spins come from semilocal functionals, and a hybrid too can misplace such a shell. That near the conduction-band bottom, and at so high a charge, (−1/−2) may not lie in the gap at all, given the error of the correction for the cell's size.", "These further numbers aren't settled. Another state at a charge of +1 isn't counted, since a carrier is held only weakly or loosely, and a distortion that wasn't calculated might trap it. If it is counted, then by HSE06's own states, at +3, +1, 0, −1, −2 and −3, the uncounted state at a charge of +1 misses being stable by 0.14 eV. The energy of so spread a hole depends on the cell. At its one k-point, the perfect crystal's highest filled level lies 0.26 eV below the valence-band top, and the hole gains up to 0.11 eV by exchange with itself."], "on DD-RSH-CAM": ["Our DFT code then relaxed the perfect cell and nine of the defect's structures in DD-RSH-CAM, on the same lattice. The perfect cell's atoms hardly moved. The valence-band top is the perfect cell's highest level, moved by DD-RSH-CAM's step from its k-point to the true top, and the gap of 1.0 eV is DD-RSH-CAM's by our DFT code. DD-RSH-CAM's share of exact exchange falls from 100% at short range to 8% at long range, which is the inverse of the crystal's electronic permittivity, and is half way between at 0.4 Å.", "A carrier is widely spread in the hybrid. In so small a cell such a hole's exchange with itself and the size correction tend to make its level too deep, and it may really be shallow. The levels beside a charge of +1 aren't settled.", "At each structure's end our DFT code searched for a lower electronic state, with the net spin free. The atoms were held in that search, so it can miss a state that is lower only once they have moved. At a charge of +1 the state that counts is that search's, with four unpaired electrons, and lies 0.30 eV below the state with two unpaired electrons from which the search began, which is part of its gain on relaxing. At a charge of −3 it found a state 3.49 eV lower, with a net moment of 4.0 μB, which isn't counted, since a carrier is in a band or a wide orbital there, which gains too much by exchange with itself in so small a cell.", "At a charge of +1 the defect was also relaxed from the structure and spin that it has in HSE06, which gave no clearly lower state that it holds tightly.", "With r²SCAN, VASP also relaxed the states that are stable or nearly so in a larger supercell, of 128 atoms whose images lie 15.7 Å apart, and corrected them likewise. That changed their energies by +0.13 eV at 0, +0.16 eV at −1 and −0.07 eV at −2. In that cell they and the perfect crystal were last relaxed with four k-points in place of one, which by itself changed their energies by up to 0.07 eV. One more state was run in that cell, but at a charge of +1, a carrier that was held in the first cell didn't stay localised there by our test, which can be too strict, so its energy is less sure. DD-RSH-CAM wasn't run in that cell, and its energies at those charges are given the same changes. A still larger cell might move a level by up to as much again, either way. Any other charge takes the change of the nearest one that was repeated.", "As the Fermi level rises through the gap, the defect's charge seems to go from +1 to 0, then −1, then −2. (+1/0) isn't settled, and came out 0.03 eV above the valence-band top and 0.98 eV below the conduction-band bottom. (0/−1) lies 0.45 eV above the valence-band top and 0.56 eV below the conduction-band bottom. (−1/−2) lies 0.81 eV above the valence-band top and 0.20 eV below the conduction-band bottom.", "Counting from the valence-band top, the study from r²SCAN's energies, in HSE06's gap of 1.1 eV, has (0/−1) at 0.57 eV; (−1/−2) at 1.00 eV. That puts (0/−1) 0.52 eV and (−1/−2) 0.10 eV below HSE06's conduction-band bottom.", "At a charge of +1, with four unpaired electrons and 85% of the atoms' spin on one Mn, it has 4 Ge at 2.51 to 2.61 Å, where Si had 4 Ge at 2.40 Å. At a charge of 0, with three unpaired electrons and 76% of the atoms' spin on one Mn, it has 4 Ge at 2.50 to 2.55 Å, where Si had 4 Ge at 2.40 Å. At a charge of −1, with four unpaired electrons and 88% of the atoms' spin on one Mn, it has 4 Ge at 2.47 to 2.50 Å, where Si had 4 Ge at 2.40 Å. At a charge of −2, with five unpaired electrons and 92% of the atoms' spin on one Mn, it has 4 Ge at 2.45 to 2.48 Å, where Si had 4 Ge at 2.40 Å.", "The defect's own relaxation in DD-RSH-CAM gained 0.31 eV at +3, 0.51 eV at +1, 0.14 eV at 0, 0.10 eV at −1, 0.06 eV at −2 and 0.24 eV at −3. At a charge of +1 a carrier has a wide orbital, which in so small a cell gains up to 0.14 eV too much by exchange with itself, so it may be bound that much less.", "At a charge of 0 the defect can capture an electron from the conduction-band bottom, which frees 0.56 eV. The atoms then move, by 1.6 amu^½ Å in mass-weighted distance, and give 0.11 eV to phonons. By the forces that set off that motion, the phonons' mean energy is 32 meV. Any error in DD-RSH-CAM's gap passes into these energies. This isn't the light of a transition within Mn's own d or f shells, which wasn't calculated. This hybrid's light, as it's calculated here, wasn't checked against measurement. In r²SCAN a larger supercell with four k-points makes the relaxation energy 57% lower. With those four the defect's level is a partly filled band, which can hide a real Jahn–Teller distortion, so that cell's value may itself be too low. Neither cell's value is known to be right. This capture's own is the first cell's, so it and the distance, Huang–Rhys factor, barrier and emission that go with it can't be trusted. The zero-phonon line doesn't depend on it.", "Where Mn has a partly filled d or f shell, its levels are less sure, since its starting structures and spins come from semilocal functionals, and a hybrid too can misplace such a shell. That near the conduction-band bottom, and at so high a charge, (−1/−2) may not lie in the gap at all, given the error of the correction for the cell's size."]}, "run_times": ["HSE06 single point, with a search for lower states, in our DFT code, 2 runs (54 atoms): 10 to 12 s each on one H200.", "HSE06 relaxation, with a search for lower states, in our DFT code, 9 runs (54 atoms): 16 to 34 s each on one H200.", "HSE06 band edges of the host in our DFT code (2 atoms): 5 s on 16 vCPUs (AMD EPYC).", "DD-RSH-CAM single point, with a search for lower states, in our DFT code, 2 runs (54 atoms): 24 to 39 s each on one H200.", "DD-RSH-CAM relaxation, with a search for lower states, in our DFT code, 10 runs (54 atoms): 18 to 42 s each on one H200.", "DD-RSH-CAM band edges of the host in our DFT code (2 atoms): 8 s on 16 vCPUs (AMD EPYC).", "HSE06 single point of a reference in our DFT code, 2 runs (2 to 29 atoms): 9 to 716 s each on 8 vCPUs (AMD EPYC).", "r²SCAN single point, with a search for lower states, in our DFT code, 4 runs (54 atoms): 42 to 120 s each on 8 vCPUs (AMD EPYC).", "r²SCAN single point of a reference in our DFT code, 2 runs (2 to 29 atoms): 2 to 75 s each on 8 vCPUs (AMD EPYC)."]}